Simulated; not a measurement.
{"formula": "Ca2SCl2", "space_group": "R-3m", "property": "one free layer's structure and bands, and the energy to peel it off the crystal", "method": {"name": "r²SCAN+rVV10, with HSE06 for the gap that is marked so", "program": "dft", "known_error": "In our tests its exfoliation energies lay within the wide scatter of measurements for three crystals and 35% under the one measurement for a fourth, the gaps of 11 monolayers were on average a fifth narrower than tunnelling spectra give on a substrate (which itself narrows them), and the ionisation energies of three dichalcogenides were within 0.15 eV of the usual values on a substrate, so that with the narrow gaps their affinities came out 0.4 to 0.6 eV too large, while wide-gap BN's ionisation energy was 1.5 eV too small. Those tests were all without HSE06."}, "notes": ["The layer's values leave out spin–orbit coupling.", "The shortest contact between the crystal's layers is Cl–Cl.", "The layer was relaxed with about 14 Å of vacuum between its images, keeping its symmetry, and wasn't tested for distortions or unstable vibrations. Its cell is converged to about 0.3% by its stress, with any steps made between relaxations in fixed cells.", "The space group and the ground state are the bulk crystal's, as are the sizes of the errors in the later notes, though their warnings about the method hold for the layer too.", "The remaining notes are on the crystal's structure and ground state.", "The gap in r²SCAN+rVV10 is typically 20 to 30% too narrow, by our tests."], "caution": "Some of these results are doubtful; see the notes after them.", "structure": {"free_layer": {"layer_group_in_its_standard_setting": "p-3m1", "cell": {"a": 4.04, "b": 4.04, "gamma": 120.0}, "columns": ["element", "x", "y", "height_Å"], "atoms": [["Ca", 0.6667, 0.3333, -1.642], ["Ca", 0.3333, 0.6667, 1.642], ["S", 0.0, 0.0, 0.0], ["Cl", 0.3333, 0.6667, -3.056], ["Cl", 0.6667, 0.3333, 3.056]], "relaxed_in": "r²SCAN+rVV10"}, "bulk_crystal": {"cell": {"a": 4.04, "c": 27.14}, "sites": [["Ca", "6c", 0, 0, 0.3938], ["S", "3a", 0, 0, 0], ["Cl", "6c", 0, 0, 0.221]], "relaxed_in": "r²SCAN+rVV10", "starting_structure": "a calculated one from the Alexandria database"}}, "values": {"exfoliation_energy_meV_per_Å2": 10.8, "exfoliation_energy_meV_per_atom": 30, "exfoliation_energy_from_a_better_stacking_meV_per_Å2": 11.6, "layer_band_gap_eV": 4.17, "layer_gap_is_direct": false, "layer_least_direct_gap_eV": 4.69, "layer_valence_top_at": "Γ", "layer_conduction_bottom_at": "M", "layer_band_gap_hse06_eV": 4.91, "layer_ionisation_energy_eV": 7.39, "layer_electron_affinity_eV": 3.22, "layer_magnetic_order": "none", "layer_thickness_between_outermost_nuclei_Å": 6.11, "layer_strain_when_freed_percent": 0.0, "layer_spacing_in_the_crystal_Å": 9.05, "shortest_contact_between_layers_Å": 3.76}, "ground_state": {"method": "r²SCAN+rVV10", "program": "dft", "energy_above_hull_meV_per_atom": 21, "magnetic_order": "none"}, "notes_on_the_results": {"notes": ["By an estimate from runs of rigid layers, the crystal would gain 0.9 meV/Å² by sliding its layers to another stacking.", "Where the edges lie is less sure than the gap, since other valleys may come close.", "In HSE06, by the DFT code, at the same positions and without spin–orbit coupling, the layer's gap is 4.91 eV, indirect by 0.56 eV. The crystal's gap in HSE06 is 4.86 eV."]}, "run_times": {"this_property": ["r²SCAN+rVV10 single point, 7 runs (5 atoms): from 5 s (108 k-points) to 8 s (36 k-points, cell with vacuum) on 4 vCPUs (Intel Xeon), summing to 46 s.", "r²SCAN+rVV10 relaxation in a fixed cell, 2 runs (5 atoms, 36 k-points, cell with vacuum): 8 s (4 steps) and 10 s (3 steps) on 4 vCPUs (Intel Xeon).", "r²SCAN+rVV10 single point with band energies, 2 runs (5 atoms, 36 k-points, cell with vacuum): 14 s (bands at 18 k-points) and 20 s (bands at 32 k-points) on 4 vCPUs (Intel Xeon).", "HSE06 single point with band energies, 2 runs (5 atoms): 5 s (49 k-points, bands at 1 k-point) and 13 s (25 k-points, bands at 3 k-points, cell with vacuum) on 16 vCPUs (Intel Xeon).", "Together these used 11 vCPU-minutes."]}}